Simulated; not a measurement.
{"formula": "TaW4Mo3", "space_group": "Pmmm", "property": "plasma frequency and Fermi velocity", "method": {"name": "r²SCAN", "program": "The DFT code and BoltzTraP2 26.3.1", "known_error": "In our tests on 28 metals, its plasma frequencies missed the measured ones by 13% in the median and were mostly too high, most of all in the magnets Fe and FeSn, at 1.7 and 2.6 times the measured."}, "notes": ["BoltzTraP2 interpolated the bands from 704 irreducible k-points. The sums over the Fermi surface are at 300 K, without spin–orbit coupling. The plasma frequency is Drude's, unscreened. All electrons are taken to have one mean free path λ, which isn't calculated. Correlations that make electrons heavier are left out."], "structure": {"cell": {"a": 3.174, "b": 4.489, "c": 8.992}, "sites": [["Ta", "1a", 0, 0, 0], ["W", "1f", 0.5, 0.5, 0], ["W", "1h", 0.5, 0.5, 0.5], ["W", "2s", 0.5, 0, 0.255], ["Mo", "1c", 0, 0, 0.5], ["Mo", "2r", 0, 0.5, 0.2519]], "relaxed_in": "r²SCAN", "starting_structure": "a calculated one from the Alexandria database"}, "values": {"plasma_frequency_eV": 6.75, "rms_fermi_velocity_1e5_m_per_s": 8.35, "resistivity_times_mean_free_path_1e-16_ohm_m2": 9.71, "lowest_plasma_frequency_eV": 6.71, "highest_plasma_frequency_eV": 6.79, "resistivity_times_mean_free_path_along_best_axis_1e-16_ohm_m2": 9.5, "resistivity_times_mean_free_path_along_worst_axis_1e-16_ohm_m2": 10.0}, "ground_state": {"method": "r²SCAN", "program": "dft", "energy_above_hull_meV_per_atom": 28, "magnetic_order": "none"}, "notes_on_the_results": {"notes": ["The plasma frequency is 6.79 eV along a, 6.75 along b and 6.71 along c, with a root mean square of 6.75. On their own k-mesh, these sums have 0.40 states per eV and atom at the Fermi level.", "The resistivity times λ is 9.50 × 10⁻¹⁶ Ω m² along a, 9.62 along b and 10.0 along c, with a harmonic mean of 9.71."]}, "run_times": {"this_property": ["r²SCAN single point with band energies (8 atoms, 324 k-points, bands at 115 k-points): 20 s on 4 vCPUs (AMD EPYC).", "r²SCAN single point with band energies, 4 runs (8 atoms, 324 k-points): from 7 s (bands at 276 k-points) to 12 s (bands at 704 k-points) on 16 vCPUs (AMD EPYC), summing to 39 s.", "BoltzTraP2, band interpolation and Boltzmann transport, 3 runs (8 atoms): from 14 s (10 bands, 115 irreducible k-points) to 22 s (11 bands, 704 irreducible k-points) on 4 vCPUs (Intel Xeon), summing to 53 s.", "Together these used 15 vCPU-minutes."]}}